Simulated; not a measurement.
{"formula": "Ba4Ag4Si2Te9", "space_group": "Pbam", "property": "electric field gradients and quadrupole couplings", "method": {"name": "r²SCAN+rVV10", "program": "dft", "known_error": "In our tests on 74 crystals, 83 quadrupole couplings of various elements lay typically 10% from the measured ones, and within 25% four times in five, though small ones can be far off."}, "notes": ["The gradients are for atoms at rest. Vzz is the tensor's principal value of largest size. A coupling is the size of eQVzz/h, for the isotope's tabulated quadrupole moment Q (Stone, IAEA, INDC(NDS)-0833, 2021). A site's number counts its element's sites in the structure's order.", "Spin–orbit coupling is left out, which can move the gradients at and beside Te. In our tests it moved some heavy elements' by next to nothing, and Bi's in Bi₂Se₃ by over half.", "The remaining notes are on the crystal's structure and ground state.", "r²SCAN+rVV10 puts Cu's and Ag's filled d levels too high, so such a compound's gap is typically 0.6 to 1.1 eV too narrow, and can close."], "caution": "Some of these results are doubtful; see the notes after them.", "values": {"sites": {"Ag1": {"Vzz_1e21_V_per_m2": 3.73, "asymmetry": 0.93}, "Ag2": {"Vzz_1e21_V_per_m2": -6.91, "asymmetry": 0.23}, "Ba": {"Vzz_1e21_V_per_m2": 2.5, "asymmetry": 0.82, "Vzz_axis": "at 74° to its shortest bond (to Te)", "isotope": "137Ba", "quadrupole_coupling_size_MHz": 14.3, "highest_NQR_line_MHz": 7.88}, "Si": {"Vzz_1e21_V_per_m2": -2.71, "asymmetry": 0.43}, "Te1": {"Vzz_1e21_V_per_m2": 29.7, "asymmetry": 0.28}, "Te2": {"Vzz_1e21_V_per_m2": 32.1, "asymmetry": 0.08}, "Te3": {"Vzz_1e21_V_per_m2": 42.6, "asymmetry": 0.02}, "Te4": {"Vzz_1e21_V_per_m2": 40.7, "asymmetry": 0.42}}}, "structure": {"cell": {"a": 8.658, "b": 13.598, "c": 10.249}, "sites": [["Ag", "4e", 0, 0, 0.1386], ["Ag", "4g", 0.2333, 0.1212, 0], ["Ba", "8i", 0.1186, 0.3246, 0.2407], ["Si", "4h", 0.078, 0.07, 0.5], ["Te", "2c", 0, 0.5, 0], ["Te", "4g", 0.0835, 0.8129, 0], ["Te", "4h", 0.0979, 0.785, 0.5], ["Te", "8i", 0.2448, 0.0632, 0.298]], "relaxed_in": "r²SCAN+rVV10", "starting_structure": "a calculated one from the Open Quantum Materials Database"}, "ground_state": {"method": "r²SCAN+rVV10", "program": "dft", "energy_above_hull_meV_per_atom": 0, "magnetic_order": "none"}, "notes_on_the_results": {"notes": ["Where the asymmetry is near 1, Vzz's sign and axis say little."]}, "run_times": {"this_property": ["r²SCAN+rVV10 single point with electric field gradients (38 atoms, 36 k-points): 37 s on 16 vCPUs (AMD EPYC)."]}}